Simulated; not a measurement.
{"series": "Competing phases: rutile TiO₂ with n times 1 Gd for Ti and 1 interstitial H, in the lowest arrangement found, stress-free", "what_changes": "the share", "about": "These values are gathered from the members' own records, and the series may have further members that aren't given here. A pair of members is compared in the methods that have both. The methods disagree on it if two put it in opposite orders, each by more than any stated margin, and it's otherwise too close to tell if one is within that margin. Signs are counted likewise. A percentage is null where the mean size is within the margin. Agreement between methods doesn't show that they're right.", "quantities": [{"quantity": "the anatase phase's energy over the rutile one's, in meV per formula unit", "methods_and_checks": [{"for": ["n = 0"], "about": "DFT in VASP at 0 K, in small ordered cells, from structures that the learned potential PET-MAD proposed. Each functional has its own relaxations, but for HSE06, which is on the r²SCAN+rVV10 structures. Of the checks against measurements that bear on such cells, r²SCAN+rVV10 passed none and missed 1, as the members' records say. Every method here puts undoped anatase, brookite and α-PbO₂-type TiO₂ below rutile, though all three are measured to lie above it."}, {"for": ["n = 1 in 16 formula units, Ti₁₅GdHO₃₂", "n = 1 in 8 formula units, Ti₇GdHO₁₆"], "about": "DFT in VASP at 0 K, in small ordered cells, from structures that the learned potential PET-MAD proposed. Each functional has its own relaxations, but for HSE06, which is on the r²SCAN+rVV10 structures. Of the checks against measurements that bear on such cells, r²SCAN+rVV10 passed none and missed 1, as the members' records say. A doped cell is one arrangement in one shape of cell, either of which can decide the sign of a change. Every method here puts undoped anatase, brookite and α-PbO₂-type TiO₂ below rutile, though all three are measured to lie above it."}], "members": [{"member": "n = 0", "r²SCAN+rVV10": -4.3, "PBEsol": -62.8, "LDA": -34.6, "HSE06": -91.3}, {"member": "n = 1 in 16 formula units, Ti₁₅GdHO₃₂", "r²SCAN+rVV10": 7.5, "PBEsol": -50.4, "LDA": -20.8, "HSE06": -84.2}, {"member": "n = 1 in 8 formula units, Ti₇GdHO₁₆", "r²SCAN+rVV10": -6.4, "PBEsol": -54.2, "LDA": -35.4, "HSE06": -82.3}], "agreement": {"margin": 1.5, "all methods": {"on_each_member's_sign": {"agree": 2, "disagree": 1}, "on_each_pair's_order": {"agree": 1, "disagree": 2}}, "PBEsol against r²SCAN+rVV10": {"on_each_member's_sign": {"agree": 2, "disagree": 1}, "on_each_pair's_order": {"agree": 2, "disagree": 1}, "mean_difference": -54.7, "mean_absolute_difference_as_percent_of_the_mean_size": 902.2, "mean_absolute_difference_in_changes_between_members_as_percent_of_their_mean_size": 77.0}, "LDA against r²SCAN+rVV10": {"on_each_member's_sign": {"agree": 2, "disagree": 1}, "on_each_pair's_order": {"agree": 2, "disagree": 0, "too_close_to_tell": 1}, "mean_difference": -29.2, "mean_absolute_difference_as_percent_of_the_mean_size": 481.3, "mean_absolute_difference_in_changes_between_members_as_percent_of_their_mean_size": 14.4}, "HSE06 against r²SCAN+rVV10": {"on_each_member's_sign": {"agree": 2, "disagree": 1}, "on_each_pair's_order": {"agree": 1, "disagree": 2}, "mean_difference": -84.9, "mean_absolute_difference_as_percent_of_the_mean_size": 1398.9, "mean_absolute_difference_in_changes_between_members_as_percent_of_their_mean_size": 113.7}}}]}